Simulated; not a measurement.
{"property": "binding energies and charge levels of a defect pair", "host": "monoclinic ZrO₂", "formula": "ZrO2", "space_group": "P2_1/c", "defect": "F on a site of O next to Ti on a site of Zr", "symbol": "F_O–Ti_Zr", "method": "The defects' values and the gaps are calculated by DFT, and not measured. The main ones are the hybrid HSE06's, with PBE0's and r²SCAN's beside them where those were obtained. The program is the DFT code, a plane-wave PAW code, at 420 eV, with one mean-value k-point in each supercell. In every functional the cell is held at r²SCAN's lattice, and the host's sites and the distances between them are r²SCAN's. At each charge r²SCAN relaxed many starts in the small cell (sites, bonds made or broken, spins and random moves), and the best of those in the main cell. HSE06 then relaxed the best few at the charges that might be stable, with further starts where a carrier might settle on one atom. PBE0, whose gap is wider, relaxed HSE06's lowest states again. Charged cells have Kumagai and Oba's correction (Phys. Rev. B 89, 195205), by our own code, with the static permittivity. Band edges are the perfect crystal's in the same functional, a hybrid's from a coarse mesh plus r²SCAN's change to a fine one, and they aren't shifted to the measured gap. As a check of the size, r²SCAN's lowest structures were relaxed again in the large cell. There is no spin–orbit coupling, dispersion term or vibrational energy. Each run's spin is collinear and fixed. Open shells with no net spin were tried only on dangling bonds in a covalent crystal, or where some moments had turned over by themselves. Holes on separate anions were mostly tried only with parallel spins, so their net spin is undecided.", "known_error": "Against 60 measured levels of pairs, most of them in Si and none a deep one in an oxide, this method's HSE06 missed by 0.09 eV on average and by at most 0.42, so close levels or spins may be in the wrong order, and 14 of the 60 came out metastable or at or beyond a band's edge. Against 18 measured binding energies HSE06 missed by 0.21 eV on average and by at most 0.74, nearly always binding too strongly. Other functionals' values weren't checked against measurements. Levels in wide-gap oxides and nitrides are probably less sure, since they move with the share of exact exchange. The large cell moved about 95% of r²SCAN's levels and bindings by 0.09 eV or less, though it tends to move a layered host's further. Searching 61 defects again, with three times the random moves, found a lower state in HSE06 for 5 of them, by 0.2 to 0.5 eV, and at 7 of 183 stable charges.", "definitions": "The two parts are nearest neighbours of their kinds of site, and an interstitial lies beside its partner or on an atom beside it. A binding energy is the separate parts' energy less the pair's, so it's positive where they attract. At a fixed charge the parts share it in the cheapest way that their counted states allow, which may leave a hole (h⁺) or an electron (e⁻) to the crystal. At a given Fermi level each has its own stable charge, and electrons come and go at that level. A neutral defect is the lowest of its neutral state and its charged ones with their carriers given to the crystal, at the band's edge or self-trapped. Each charge has the lowest sites, shape and spin that were found for it, so a level may join states on unlike sites. Levels are thermodynamic. Stable charges, structures and unlabelled values are HSE06's. A level at or just beyond an edge is of a localised state, and may lie inside the real gap, above all where HSE06's is too narrow. Another functional's values are for the same charges, from its own valence band, and may lie outside its own gap. They're left out where no such state was obtained in it, or its lowest isn't counted. A state isn't counted if a carrier has over 30% of its weight spread on the far half of the atoms, so shallow, hydrogen-like levels are missing, and such a donor or acceptor shows as charged across the gap. Nor is one in which the host breaks down at an extreme charge, by joining its anions with more holes than the parts bring or by further atoms leaving their sites, though most that have a milder charge's shape do count, as do most pairs with v_O at +2. Such states weren't searched in full. A state's energy is its cell's less the perfect cell's, with its electrons exchanged at the valence band's top and no reservoir for its atoms. Its nearest atoms are in Å from its middle. An atom's moment is the spin in its share of the cell, which can be a neighbour's dangling bond's. A small v is a vacancy.", "notes_with_values_in_HSE06_unless_they_name_another_method": ["Some of these results are doubtful; see the notes after them."], "band_gap_eV": {"HSE06": 5.21, "PBE0": 5.97, "r2SCAN": 4.16}, "binding_energies": {"at_fixed_charge": [{"reaction": "F_O(+1) + Ti_Zr(0) → F_O–Ti_Zr(+1)", "binding_eV": {"HSE06": 0.11, "PBE0": 0.11, "r2SCAN": 0.11, "r2SCAN_in_the_large_cell": 0.11}}, {"reaction": "F_O(+1) + Ti_Zr(-1) → F_O–Ti_Zr(0)", "binding_eV": {"HSE06": 0.43, "PBE0": 0.44, "r2SCAN": 0.43, "r2SCAN_in_the_large_cell": 0.43}}, {"reaction": "F_O(0) + Ti_Zr(-1) → F_O–Ti_Zr(-1)", "binding_eV": {"HSE06": 0.7, "PBE0": 0.72}}], "by_fermi_level_in_HSE06": [{"fermi_level": "the host's own trapped hole's", "reaction": "F_O(+1) + Ti_Zr(+2) + 2 e⁻ → F_O–Ti_Zr(+1)", "binding_eV": {"HSE06": -0.16}}, {"fermi_level": "mid-gap", "reaction": "F_O(+1) + Ti_Zr(0) → F_O–Ti_Zr(+1)", "binding_eV": {"HSE06": 0.11}}, {"fermi_level": "the conduction band's bottom", "reaction": "F_O(0) + Ti_Zr(-2) → F_O–Ti_Zr(-1) + e⁻", "binding_eV": {"HSE06": 0.6}}], "between_neutral_defects_in_HSE06": {"binding_eV": {"HSE06": 1.8}, "with_their_carriers_in_the_crystal": []}, "further_apart_in_r2SCAN": {"charge": 1, "about": "Some pairings beyond nearest neighbours, on the nearest pair's kinds of site, each relaxed once at its spin, with no search. A negative energy means that it's bound more strongly.", "pairings": [{"sites_apart_Å": 3.61, "energy_above_the_nearest_pair_eV": {"r2SCAN": 0.09}}, {"sites_apart_Å": 3.75, "energy_above_the_nearest_pair_eV": {"r2SCAN": 0.14}}, {"sites_apart_Å": 3.96, "energy_above_the_nearest_pair_eV": {"r2SCAN": 0.14}}, {"sites_apart_Å": 4.31, "energy_above_the_nearest_pair_eV": {"r2SCAN": 0.08}}, {"sites_apart_Å": 4.57, "energy_above_the_nearest_pair_eV": {"r2SCAN": 0.1}}, {"sites_apart_Å": 4.81, "energy_above_the_nearest_pair_eV": {"r2SCAN": 0.13}}, {"sites_apart_Å": 4.91, "energy_above_the_nearest_pair_eV": {"r2SCAN": 0.06}}, {"sites_apart_Å": 5.02, "energy_above_the_nearest_pair_eV": {"r2SCAN": 0.1}}]}}, "stable_charges_in_HSE06": [1, 0, -1], "charge_transition_levels": [{"transition": "(+1/0)", "above_valence_band_eV": {"HSE06": 3.39, "PBE0": 3.77, "r2SCAN": 3.03, "r2SCAN_in_the_large_cell": 3.02}, "below_conduction_band_in_HSE06_eV": 1.82}, {"transition": "(0/-1)", "above_valence_band_eV": {"HSE06": 4.8, "PBE0": 5.2, "r2SCAN": 3.99, "r2SCAN_in_the_large_cell": 4.0}, "below_conduction_band_in_HSE06_eV": 0.4}], "parts_alone": {"F_O": {"stable_charges_in_HSE06": [1, 0], "charge_transition_levels": [{"transition": "(+1/0)", "above_valence_band_eV": {"HSE06": 5.07, "PBE0": 5.48}, "below_conduction_band_in_HSE06_eV": 0.14}]}, "Ti_Zr": {"stable_charges_in_HSE06": [2, 1, 0, -1, -2], "charge_transition_levels": [{"transition": "(+2/+1)", "above_valence_band_eV": {"HSE06": 0.23, "PBE0": 0.61}, "below_conduction_band_in_HSE06_eV": 4.98}, {"transition": "(+1/0)", "above_valence_band_eV": {"HSE06": 0.39, "PBE0": 0.78, "r2SCAN": -0.24}, "below_conduction_band_in_HSE06_eV": 4.82}, {"transition": "(0/-1)", "above_valence_band_eV": {"HSE06": 3.71, "PBE0": 4.09, "r2SCAN": 3.35, "r2SCAN_in_the_large_cell": 3.35}, "below_conduction_band_in_HSE06_eV": 1.5}, {"transition": "(-1/-2)", "above_valence_band_eV": {"HSE06": 5.11, "PBE0": 5.51, "r2SCAN": 4.25, "r2SCAN_in_the_large_cell": 4.25}, "below_conduction_band_in_HSE06_eV": 0.1}]}}, "states": [{"method": "HSE06", "charge": 1, "stable_for_fermi_levels_eV": [0.0, 3.39], "net_spin_μB": 0, "structure": "One F lies on a 3-fold site of O, with 1 Ti at 2.15 Å, 2 Zr at 2.21 to 2.29 Å and 7 O at 2.48 to 2.80 Å. One Ti lies on a 7-fold site of Zr, with 6 O at 1.86 to 2.36 Å and 1 F at 2.15 Å. Those two atoms are 2.15 Å apart.", "energy_eV": {"HSE06": 1444.281}, "of_which_Kumagai_Oba_correction_eV": 0.005, "nearest_atoms": ["F 0.86 0.63 0.15", "Ti -0.86 -0.63 -0.15", "O 0.38 -1.85 -0.81", "O -2.27 -1.57 0.79", "O -1.40 0.86 -1.41", "O -0.01 -1.11 1.67", "O -1.90 -1.56 -1.73", "Zr 2.22 2.22 -0.58", "Zr 1.72 -0.08 2.14", "O -1.86 1.07 1.14", "O 3.16 1.09 1.09", "O 1.40 1.44 -2.39", "O 0.46 3.22 -0.81", "O 0.54 1.44 2.81"], "next_state_found": {"method": "HSE06", "higher_by_eV": {"HSE06": 0.06}, "net_spin_μB": 0, "structure": "One Ti lies on a 7-fold site of Zr, with 6 O at 1.86 to 2.46 Å and 1 F at 2.27 Å. One F lies on a 3-fold site of O, with 2 Zr at 2.18 to 2.28 Å, 1 Ti at 2.27 Å and 5 O at 2.50 to 2.80 Å. Those two atoms are 2.27 Å apart."}}, {"method": "HSE06", "charge": 0, "stable_for_fermi_levels_eV": [3.39, 4.8], "net_spin_μB": 1, "structure": "One F lies on a 3-fold site of O, with 1 Ti at 2.14 Å, 2 Zr at 2.18 to 2.28 Å and 6 O at 2.50 to 2.81 Å. One Ti lies on a 7-fold site of Zr, with 6 O at 2.03 to 2.27 Å and 1 F at 2.14 Å. Those two atoms are 2.14 Å apart. Its largest moments, in μB, are 0.89 on Ti.", "energy_eV": {"HSE06": 1447.667}, "of_which_Kumagai_Oba_correction_eV": 0, "nearest_atoms": ["F 0.88 0.60 0.12", "Ti -0.88 -0.60 -0.12", "O 0.39 -1.99 -0.88", "O -2.37 -1.66 0.87", "O -0.04 -1.15 1.71", "O -1.45 0.93 -1.53", "Zr 2.19 2.18 -0.61", "O -1.95 -1.59 -1.77", "O -1.90 1.03 1.10", "Zr 1.69 -0.13 2.11", "O 3.15 1.05 1.06", "O 1.37 1.41 -2.43", "O 0.43 3.18 -0.84", "O 0.52 1.41 2.76", "O 2.78 -1.62 0.84"], "next_state_found": {"method": "HSE06", "higher_by_eV": {"HSE06": 0.11}, "net_spin_μB": 1, "structure": "One Ti lies on a 7-fold site of Zr, with 6 O at 2.02 to 2.30 Å and 1 F at 2.26 Å. One F lies on a 3-fold site of O, with 2 Zr at 2.14 to 2.17 Å, 1 Ti at 2.26 Å and 5 O at 2.49 to 2.76 Å. Those two atoms are 2.26 Å apart. Its largest moments, in μB, are 0.90 on Ti."}}, {"method": "HSE06", "charge": -1, "stable_for_fermi_levels_eV": [4.8, 5.21], "net_spin_μB": 2, "structure": "One Ti lies on a 7-fold site of Zr, with 6 O at 2.14 to 2.29 Å and 1 F at 2.20 Å. One F lies on a 3-fold site of O, with 2 Zr at 2.15 to 2.26 Å, 1 Ti at 2.20 Å and 3 O at 2.49 to 2.72 Å. Those two atoms are 2.20 Å apart. Its largest moments, in μB, are 1.59 on Ti.", "energy_eV": {"HSE06": 1452.471}, "of_which_Kumagai_Oba_correction_eV": 0.151, "nearest_atoms": ["Ti -0.92 -0.59 -0.11", "F 0.92 0.59 0.11", "O 0.43 -2.06 -0.89", "Zr 2.19 2.17 -0.61", "O -0.01 -1.20 1.77", "O -2.48 -1.69 0.94", "O -1.47 1.00 -1.60", "Zr 1.68 -0.15 2.11", "O -2.00 -1.64 -1.82", "O -1.92 1.07 1.10", "O 3.18 1.04 1.06", "O 1.38 1.41 -2.44", "O 0.43 3.17 -0.84", "O 0.52 1.41 2.76", "O 2.79 -1.63 0.85"]}, {"method": "HSE06", "charge": -2, "stable_for_fermi_levels_eV": null, "net_spin_μB": 1, "structure": "One Ti lies between the sites, with 5 O at 1.97 to 2.21 Å. One F lies on a 3-fold site of O, with 2 Zr at 2.10 to 2.11 Å and 3 O at 2.65 to 2.70 Å. A 7-fold site of Zr is empty, 1.68 Å from the Ti and 2.32 Å from the F. Those two atoms are 3.48 Å apart. Its largest moments, in μB, are 0.98 on Ti and -0.10 on Zr.", "energy_eV": {"HSE06": 1458.784}, "of_which_Kumagai_Oba_correction_eV": 0.436}, {"method": "HSE06", "charge": -3, "stable_for_fermi_levels_eV": null, "net_spin_μB": 0, "structure": "One Ti lies between the sites, with 5 O at 1.94 to 2.15 Å and 2 Zr at 2.79 to 2.84 Å. One F lies on a 3-fold site of O, with 2 Zr at 2.10 to 2.11 Å and 4 O at 2.66 to 2.72 Å. A 7-fold site of Zr is empty, 1.86 Å from the Ti and 2.30 Å from the F. Those two atoms are 3.64 Å apart.", "energy_eV": {"HSE06": 1464.177}, "of_which_Kumagai_Oba_correction_eV": 0.87}], "search": {"charges_tried": [-3, -2, -1, 0, 1, 2, 3], "r2SCAN_relaxations_in_the_small_cell": 417, "r2SCAN_relaxations_in_the_main_cell": 31, "HSE06_relaxations": 15}, "host_crystal": {"lattice": "relaxed in r²SCAN", "primitive_cell_Å": ["5.1540 0.0000 -0.0098", "0.0000 5.2256 0.0000", "-0.8618 0.0000 5.2606"], "atoms_Å": ["Zr 0.9036 0.2201 1.5249", "Zr 3.3885 5.0055 3.7259", "Zr 3.8195 2.8328 1.0956", "Zr 0.4727 2.3927 4.1552", "O -0.1904 3.8812 2.7459", "O 4.4826 1.3444 2.5049", "O 4.0516 1.2684 5.1352", "O 0.2405 3.9572 0.1156", "O 1.6574 0.8734 3.4432", "O 2.6348 4.3522 1.8076", "O 2.2039 3.4861 4.4379", "O 2.0883 1.7394 0.8129"], "static_permittivity_in_r2SCAN_xx_yy_zz": [22.5, 21.0, 16.8], "supercells": {"small": {"atoms": 72, "nearest_image_Å": 9.6}, "main": {"atoms": 144, "nearest_image_Å": 12.5, "matrix": [[-1, -2, -1], [1, -2, 1], [-2, 1, 1]], "k_point": [0.23, -0.23, 0.208]}, "large": {"atoms": 288, "nearest_image_Å": 16}}}, "notes_on_the_results": {"notes_with_values_in_HSE06_unless_they_name_another_method": ["F_O–Ti_Zr(+3) has a state in which atoms of the host have joined or left their sites to take the further holes, which isn't counted. It would lie under the less positive charges for a Fermi level below 0.65 eV.", "Ti_Zr(+2) has a state in which atoms of the host have joined or left their sites to take the further holes, which isn't counted. It would lie under the less positive charges for a Fermi level below 0.83 eV. The state that is given lies 1.04 eV above it.", "Ti_Zr(+3) has a state in which atoms of the host have joined or left their sites to take the further holes, which isn't counted. It would lie under the less positive charges for a Fermi level below 0.62 eV.", "In HSE06 the host traps a hole by itself, 0.17 eV from the band's edge, so a further one that a defect holds no more than 0.05 eV deeper isn't counted."]}, "run_times": ["search of many r²SCAN relaxations, four at a time, in the small cell, 10 runs (72 atoms): 713 to 1,744 s each on 16 vCPUs (AMD EPYC, Intel Xeon).", "r²SCAN relaxation, in the main cell, 40 runs: 39 to 325 s each on 8 vCPUs (AMD EPYC, Intel Xeon).", "HSE06 band edges, in the primitive cell (12 atoms): 15 s on 32 vCPUs (AMD EPYC).", "r²SCAN band edges, in the primitive cell, 2 runs (12 atoms): 4 to 33 s each on 32 vCPUs (AMD EPYC).", "HSE06 relaxation, in the main cell, 16 runs: 6 to 21 s each on one H100.", "r²SCAN relaxation, in the large cell, 4 runs: 4 to 9 s each on one H100.", "PBE0 relaxation, in the main cell, 5 runs: 6 to 10 s each on one H100.", "PBE0 band edges, in the primitive cell (12 atoms): 13 s on 32 vCPUs (AMD EPYC)."]}